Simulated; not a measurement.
{"formula": "Hg3AsS4Cl", "space_group": "P6_3mc", "property": "an insulator's quasiparticle gap, as photoemission measures it", "method": {"name": "G₀W₀, starting from the crystal as relaxed in r²SCAN", "program": "dft", "settings": {"start": "r²SCAN"}, "as_run": ["G₀W₀ from r²SCAN, by the DFT code, on the structure that r²SCAN relaxed in the DFT code, with the screening's full dependence on frequency and without spin–orbit coupling or phonons."], "by_quantity": ["band gap, least direct gap: G₀W₀ from r²SCAN"], "in_general": "One step of many-body perturbation theory corrects a starting functional's band edges for screened exchange and correlation. Excitons, phonons and spin–orbit coupling, which usually lower absorption edges, are left out. Started from r²SCAN it averaged 0.1 eV above 24 simple solids' measured gaps, and started from HSE06 0.3, scattering by 0.2. From r²SCAN, shallow filled d levels left gaps too narrow, by 1.4 eV in CuCl and 0.5 in ZnO, probably partly because our basis is incomplete. The DFT code calculates the quasiparticle levels. Our own scripts extrapolate them in plane waves and k-points, interpolate the corrections onto the crystal's denser bands, and for heavy atoms may estimate spin–orbit coupling from its effect in r²SCAN."}, "notes": ["G₀W₀ from r²SCAN, by the DFT code, on the structure that r²SCAN relaxed in the DFT code, with the screening's full dependence on frequency and without spin–orbit coupling or phonons."], "caution": "Some of these results are doubtful; see the notes after them.", "values": {"band_gap_by_G₀W₀_from_r²SCAN_in_eV": 2.6, "least_direct_gap_by_G₀W₀_from_r²SCAN_in_eV": 3.04, "excess_of_the_least_direct_gap_over_the_band_gap_by_G₀W₀_from_r²SCAN_in_eV": 0.44}, "structure": {"cell": {"a": 7.511, "c": 9.263}, "sites": [["Hg", "6c", 0.4967, 0.5033, 0], ["As", "2a", 0, 0, 0.0166], ["S", "2b", "1/3", "2/3", 0.1349], ["S", "6c", 0.1487, 0.8513, 0.3853], ["Cl", "2b", "1/3", "2/3", 0.7115]], "relaxed_in": "r²SCAN", "starting_structure": "a measured one from the Crystallography Open Database"}, "notes_on_the_results": {"notes": ["Band gap by G₀W₀: 2.60 eV, indirect, from K to a point near k = (0, 0, 0.25). The least direct gap is 3.04 eV, at Γ. Here k is in the reciprocal axes of the conventional cell.", "In r²SCAN, G₀W₀'s two edge states lie 1.75 eV apart. With bare exact exchange in place of r²SCAN's exchange and correlation they would lie 7.7 eV apart, so screening takes back 5.1 eV. The quasiparticles' weights Z are 0.76 at the top and 0.79 at the bottom.", "Convergence: 18 k-points, with the screening and the empty bands cut off at 100 eV, give an unconverged 2.49 eV. Extrapolating the mesh, from 8 and 18 points, changes that by +0.04 eV. Extrapolating the basis, by runs with harder PAW files and cutoffs of up to 260 eV on a coarser mesh, and by a remainder that is fitted to higher cutoffs in small cells, changes it by +0.06 eV. An edge lies between the mesh's points, where the correction is interpolated. The numerical error is about ±0.07 eV, mostly from the basis."], "on_the_method": {"caveats": ["An edge lies between the mesh's points, where the correction is interpolated. The numerical error is about ±0.07 eV, mostly from the basis."], "uncertainty_of_the_calculation": {"band gap": "0.07 eV"}}}, "run_times": {"this_calculation": ["G₀W₀@r²SCAN quasiparticle energies with their ground state, 4 runs (18 atoms): from 14 s (1 k-point, 1,134 bands, 100 eV screening cutoff) to 46 s (1 k-point, 2,284 bands, 165 eV screening cutoff) on 4 vCPUs (AMD EPYC), summing to 2.1 min.", "G₀W₀@r²SCAN quasiparticle energies with their ground state, 2 runs (18 atoms): 58 s (18 k-points, 1,134 bands, 100 eV screening cutoff) and 89 s (1 k-point, 4,414 bands, 260 eV screening cutoff) on 16 vCPUs (AMD EPYC).", "r²SCAN single point with band energies, 2 runs (18 atoms, 3×3×3 k-mesh): 11 s (bands at 3 k-points) and 14 s (bands at 4 k-points) on 4 vCPUs (AMD EPYC).", "r²SCAN+SOC single point with band energies (18 atoms, 3×3×3 k-mesh, with a search for the band edges over many further k-points): 33 s on 16 vCPUs (AMD EPYC).", "Together these used 58 vCPU-minutes."]}}